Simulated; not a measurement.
{"material": "I4/mcm TiSb₂(112) on P6₃/mmc La(0001)", "family": "joints between two conductors", "design": {"substrate": "La", "film": "TiSb2", "fit": 1}, "method": "One abrupt interface between two stoichiometric slabs in vacuum, at 0 K, with the film strained to the substrate. Indices are on the axes of each space group's standard setting. Each crystal was relaxed beforehand in r²SCAN+rVV10 in VASP. The learned potential PET-MAD ranked its faces and endings, and with D3 chose the arrangement, and but for magnetic metals and some other magnets set the film's thinning and inner displacements and each slab's far face, which DFT holds as they are. r²SCAN+rVV10 in our DFT code (PAW, 480 eV, dipole correction) relaxed up to 6 Å on each side of the interface, and the same atoms of each slab alone, for up to three pairs of endings. The values are those of the pair with the highest work of separation less the cost of its two cuts, which is the potential's less what the bare slabs gain in DFT.", "check_against_measurements": {"summary": "The works were compared with published values for 30 pairs. The 6 pairs of solid elements, whose values rest on estimated surface energies, were 0.27 J/m² off (root mean square), but the 24 of a metal on a carbide, nitride or boride, mostly measured as liquid drops and then raised by 28% (the median by which the solid metals' calculated surface energies exceed their liquids' measured surface tensions), were 1.3 J/m² too high on average, and their differences hardly beat predicting none (1.15 against 1.26 J/m²). The work functions of 41 faces, nearly all of elements, were 0.31 eV off, and 0.11 eV too low on average. Works between other compounds, and the distance, are unchecked. About a fifth of the library was added after this comparison: most of its magnets, ordered alloys and semimetals, every crystal of over 24 atoms, and those with Pr, Nd or a noble gas.", "properties": {"work of separation": {"bar": "missed, with an error in a change of 1.18 J/m², against a bar of 0.45 and 1.44 for predicting no change", "least_change_taken_as_resolved": "1.45 J/m²"}, "contact potential": {"bar": "missed, with an error in a change of 0.41 eV, against a bar of 0.30 and 0.82 for predicting no change", "least_change_taken_as_resolved": "0.45 eV"}}}, "warnings": ["Nothing tests how far the two crystals would react in time, or whether this interface could be grown. Other faces, endings or oxygen contents can give very different values."], "substrate": {"formula": "La", "space_group": "P6_3/mmc", "lattice_lengths_A": [3.75, 3.75, 11.956], "face": "(0001)", "cells_in_the_ending": 1, "outer_planes_before_relaxing": "La, La at 3.0 Å", "bare_work_function_eV": 3.36}, "film": {"formula": "TiSb2", "space_group": "I4/mcm", "lattice_lengths_A": [6.677, 6.677, 5.785], "face": "(112)", "cells_in_the_ending": 1, "outer_planes_before_relaxing": "Sb, Ti₂Sb₂ at 0.7 Å, Sb at 1.5 Å, Sb at 2.5 Å", "on_the_relaxed_bare_face": "each element's outermost atom lies at a depth of 0.0 Å for Sb and 0.9 Å for Ti", "note": "The lattice lengths are the unstrained crystal's, and the bare levels the strained film's.", "bare_work_function_eV": 4.54}, "fit": "2 cells of TiSb₂(112) on 9 of La(0001), with [3-1-1] along [11-20], in 109.6 Å² and 96 atoms; the film is strained by +3.2% and +1.6% in the plane and −1.8% along its normal", "values": {"work_of_separation_J_per_m2": 2.23, "shortest_distance_across_A": 2.98, "contact_potential_eV": 1.18}, "standard_errors": {}, "definitions": {"work_of_separation_J_per_m2": "The energy to part the interface into two relaxed slabs, with the film still strained.", "shortest_distance_across_A": "The shortest distance between an atom of the substrate and one of the film.", "contact_potential_eV": "The film's work function less the substrate's, on the bare faces that join."}, "search": ["the learned potential PET-MAD, with D3's dispersion, relaxed 48 placings of 3 pairs of endings, and has a work of separation of 2.38 J/m² for this one", "La ends, before relaxing and in one cell of its face, in La, La at 3.0 Å", "TiSb₂ ends, before relaxing and in one cell of its face, in Sb, Ti₂Sb₂ at 0.7 Å, Sb at 1.5 Å, Sb at 2.5 Å"], "other_endings": ["in the same DFT with TiSb₂ ending in Sb, Sb at 1.0 Å, Ti₂Sb₂ at 1.7 Å, Sb at 2.5 Å, which ranks 0.09 J/m² behind: contact potential +1.08 eV and work of separation 2.19 J/m², with a bare work function of 4.44 eV for TiSb₂ and Sb–La nearest across (its joined cell's furthest atom, of La, moved 1.26 Å; less sure, for a rearranged joined cell and a slab that may have changed form)"], "bonding": "shortest distance across 2.98 Å (Ti–La, the film's atom first); contacts within 1.17 times their covalent radii and 0.7 Å of both atoms' shortest: Ti–La 7.3 per nm² at 2.98–3.56 Å, Sb–La 21.9 per nm² at 3.13–3.77 Å", "structure": {"cell_A": [[11.251, 0.0, 0.0], [-5.625, 9.743, 0.0], [0.0, 0.0, 35.84]], "symbols": "La La La La La La La La La La La La La La La La La La La La La La La La La La La La La La La La La La La La Sb Ti Ti Sb Sb Sb Sb Ti Ti Sb Sb Sb Sb Ti Ti Sb Sb Sb Sb Ti Ti Sb Sb Sb Sb Ti Ti Sb Sb Sb Sb Ti Ti Sb Sb Sb Sb Ti Ti Sb Sb Sb Sb Ti Ti Sb Sb Sb Sb Ti Ti Sb Sb Sb Sb Ti Ti Sb Sb Sb", "substrate_atoms": 36, "positions_from_the_learned_potential_A": [[0.0, 2.16, 6.97], [-5.61, 9.73, 9.74], [1.98, 0.65, 12.88], [0.14, 0.22, 16.41], [-1.87, 5.41, 6.97], [-1.86, 3.24, 9.74], [-0.14, 4.17, 12.57], [-2.06, 4.04, 15.96], [-3.75, 8.65, 6.97], [-3.74, 6.48, 9.74], [-2.04, 7.53, 12.76], [-3.79, 7.1, 15.45], [3.75, 2.16, 6.97], [-1.86, 9.73, 9.74], [5.46, 1.04, 12.77], [4.62, 0.13, 16.0], [1.88, 5.41, 6.97], [1.89, 3.24, 9.74], [3.53, 4.48, 12.79], [1.6, 2.7, 15.3], [0.0, 8.65, 6.97], [0.01, 6.48, 9.74], [1.95, 7.72, 12.71], [0.5, 6.36, 15.22], [7.5, 2.16, 6.97], [1.89, 9.73, 9.74], [9.71, 1.29, 12.86], [7.99, 0.23, 15.44], [5.63, 5.41, 6.97], [5.64, 3.24, 9.74], [7.37, 4.24, 12.86], [5.33, 3.61, 15.22], [3.75, 8.65, 6.97], [3.76, 6.48, 9.74], [5.23, 7.59, 13.09], [3.55, 6.16, 16.54], [8.43, 4.81, 28.87], [-1.17, 2.8, 27.93], [5.86, 5.23, 27.93], [1.08, 4.83, 28.16], [3.67, 3.32, 28.16], [-1.29, 7.46, 27.49], [0.96, 1.61, 26.45], [-3.31, 8.81, 25.63], [0.89, 6.38, 25.63], [7.36, 5.91, 25.64], [-1.34, 4.44, 25.64], [2.23, 3.81, 24.97], [-1.19, 7.62, 23.99], [0.12, 5.07, 23.23], [-4.08, 7.48, 23.23], [-0.45, 2.16, 23.24], [2.11, 0.66, 23.22], [-2.75, 4.91, 22.51], [2.25, 3.86, 21.52], [6.38, 6.15, 20.84], [-0.58, 3.72, 20.75], [-2.62, 8.13, 20.87], [-0.07, 6.67, 20.88], [0.66, 1.1, 19.82], [-2.73, 4.92, 19.17], [9.75, 2.34, 18.48], [5.72, 4.7, 18.52], [0.7, 4.34, 17.98], [3.45, 2.75, 17.99], [-1.47, 7.09, 17.64], [-0.01, 9.68, 28.87], [1.64, 7.67, 27.93], [3.05, 0.36, 27.93], [3.9, 9.7, 28.16], [6.48, 8.19, 28.16], [7.15, 2.59, 27.49], [3.77, 6.48, 26.45], [5.12, 3.94, 25.63], [9.32, 1.51, 25.63], [4.55, 1.04, 25.64], [1.47, 9.32, 25.64], [5.04, 8.69, 24.97], [7.24, 2.75, 23.99], [8.56, 0.19, 23.23], [4.36, 2.61, 23.23], [2.37, 7.03, 23.24], [4.92, 5.53, 23.22], [5.66, 0.06, 22.5], [5.08, 8.75, 21.54], [3.55, 1.34, 20.75], [2.17, 8.58, 20.84], [5.84, 3.26, 20.89], [8.39, 1.78, 20.87], [3.45, 5.95, 19.9], [5.67, 0.09, 19.18], [1.24, 7.3, 18.5], [-2.81, 9.59, 18.47], [3.45, 9.08, 18.37], [6.14, 7.51, 18.37], [6.94, 2.29, 17.65]], "relaxed_positions_A": [[0.0, 2.16, 6.97], [-5.61, 9.73, 9.74], [1.92, 0.91, 12.72], [0.14, 0.21, 16.34], [-1.87, 5.41, 6.97], [-1.86, 3.24, 9.74], [-0.14, 4.3, 12.66], [-2.06, 3.9, 16.08], [-3.75, 8.65, 6.97], [-3.74, 6.48, 9.74], [-1.87, 7.66, 12.74], [-3.73, 6.84, 15.59], [3.75, 2.16, 6.97], [-1.86, 9.73, 9.74], [5.63, 0.99, 12.7], [4.36, 0.27, 16.07], [1.88, 5.41, 6.97], [1.89, 3.24, 9.74], [3.68, 4.39, 12.75], [1.53, 2.88, 15.38], [0.0, 8.65, 6.97], [0.01, 6.48, 9.74], [1.98, 7.54, 12.72], [0.49, 6.39, 15.41], [7.5, 2.16, 6.97], [1.89, 9.73, 9.74], [9.51, 1.17, 12.74], [7.75, 0.07, 15.62], [5.63, 5.41, 6.97], [5.64, 3.24, 9.74], [7.48, 4.29, 12.75], [5.39, 3.48, 15.31], [3.75, 8.65, 6.97], [3.76, 6.48, 9.74], [5.43, 7.59, 12.87], [3.61, 6.19, 16.63], [8.41, 4.81, 28.97], [-1.19, 2.8, 28.03], [5.84, 5.23, 28.03], [1.06, 4.83, 28.26], [3.65, 3.32, 28.26], [-1.31, 7.46, 27.59], [0.94, 1.61, 26.55], [-3.33, 8.81, 25.73], [0.87, 6.38, 25.73], [7.34, 5.91, 25.74], [-1.36, 4.44, 25.74], [2.21, 3.81, 25.07], [-1.22, 7.63, 24.09], [0.1, 5.07, 23.33], [-4.1, 7.48, 23.33], [-0.47, 2.16, 23.34], [2.09, 0.66, 23.32], [-2.77, 4.92, 22.61], [2.25, 3.89, 21.63], [6.39, 6.17, 20.93], [-0.62, 3.75, 20.87], [-2.63, 8.14, 20.98], [-0.09, 6.66, 20.97], [0.67, 1.16, 19.95], [-2.74, 4.94, 19.21], [9.77, 2.4, 18.59], [5.72, 4.76, 18.62], [0.7, 4.37, 18.13], [3.4, 2.8, 18.09], [-1.45, 7.18, 17.77], [-0.03, 9.68, 28.97], [1.62, 7.67, 28.03], [3.03, 0.36, 28.03], [3.88, 9.7, 28.26], [6.46, 8.19, 28.26], [7.13, 2.59, 27.59], [3.75, 6.48, 26.55], [5.1, 3.94, 25.73], [9.3, 1.51, 25.73], [4.53, 1.04, 25.74], [1.45, 9.32, 25.74], [5.02, 8.69, 25.07], [7.22, 2.75, 24.09], [8.54, 0.2, 23.33], [4.34, 2.61, 23.33], [2.35, 7.03, 23.34], [4.9, 5.53, 23.32], [5.64, 0.06, 22.61], [5.08, 8.79, 21.64], [3.56, 1.34, 20.87], [2.15, 8.62, 20.93], [5.81, 3.25, 20.98], [8.37, 1.79, 20.98], [3.46, 6.01, 20.05], [5.64, 0.08, 19.2], [1.27, 7.34, 18.6], [-2.82, 9.64, 18.59], [3.49, 9.08, 18.44], [6.14, 7.54, 18.43], [6.93, 2.32, 17.78]], "largest_force_eV_per_A": 0.063}, "run_times": ["structure search with the learned potential PET-MAD and D3 (96 atoms): 239 s on 16 vCPUs (AMD EPYC).", "r²SCAN+rVV10 relaxation of a slab in our DFT code, 4 runs (60 to 96 atoms): 105 to 1,345 s each on 16 vCPUs (Intel Xeon).", "r²SCAN+rVV10 single point of a slab in our DFT code, 4 runs (60 to 96 atoms): 112 to 406 s each on 16 vCPUs (AMD EPYC, Intel Xeon).", "r²SCAN+rVV10 relaxation of a slab in our DFT code (36 atoms): 126 s on 16 vCPUs (AMD EPYC).", "r²SCAN+rVV10 single point of a slab in our DFT code (36 atoms): 155 s on 16 vCPUs (AMD EPYC)."]}